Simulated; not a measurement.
{"material": "amorphous SiO₂/largely crystalline HfO₂ with an oxide layer of 50% In and 50% Li", "family": "dipole layers between amorphous silica and largely crystalline hafnia", "design": {"dopant": "Li", "codopant": "In", "share": 50}, "added_cations_1e14_per_cm2": {"In": 3.63, "Li": 3.63}, "method": "Learned potentials made this structure. NEP89 quenched the two films, and PET-MAD relaxed them, and then, with every mass set to 25 u, melted the middle of the stack at 5000 K, held it at 3200 K for 4.5 ps, cooled it to 1400 K in 9 ps and then to 100 K, and relaxed it. r²SCAN at 500 eV (PAW, Γ point, dipole correction) then relaxed it for up to 12 steps, towards 0.12 eV/Å. Atoms tagged 0 stayed where the potentials put them, and those tagged 2 moved as one body. The undoped stacks' and crystalline oxides' values were calculated beforehand in the DFT code, with the same PAW files. A threshold shift is the vacuum step of a blank, which is the same stack with a layer of HfO₂, less this stack's.", "check_against_measurements": "This method missed its check: for six elements, differences between mean shifts were 0.32 V off, where 0.25 was allowed and predicting no change gives 0.44. That supports a large change's direction, and not its size. The other quantities are unchecked. No measured shift was compared for In. No measured shift was compared for Li.", "limits": "There is no silicon channel, gate metal or fixed charge, and the layer was put at the interface by hand. The potentials have no explicit long-range electrostatics. PET-MAD's energies favour large dipoles more than r²SCAN's do, so it probably exaggerates differences between layers. The slab's free faces can set its gap. The melt's height is fixed by an assumed volume for each oxide, which the added thickness mostly repeats.", "note": "This is one small glass. Its step scatters from glass to glass by 0.6 to 1.2 V, depending on the layer, so only the mean of many is a prediction. A state's shares are as the DFT code divides it among the atoms, and another division would give other shares.", "zero_of_the_shifts": "The blank only adds HfO₂ to HfO₂, which should shift nothing, yet its vacuum step lies 0.26 ± 0.05 V from that of the stack with no layer, for an unknown cause. So the zero of these shifts is unsure by about that much, and those from the blank were mostly more negative than the measured ones.", "threshold_shift_of_all_cells_V": {"mean": -0.662, "standard_error": 0.074, "cells": 127, "mean_from_the_stack_with_no_layer": -0.394}, "r2SCAN": {"vacuum_step_hafnia_less_silica_eV": 0.119, "slab_gap_eV": 2.863, "highest_filled_state_shares": {"O": 0.93, "Si": 0.0, "Hf": 0.06, "Li": 0.0, "In": 0.0}, "lowest_empty_state_shares": {"O": 0.5, "Si": 0.02, "Hf": 0.06, "Li": 0.0, "In": 0.41}, "threshold_shift_V": -1.664, "largest_force_left_eV_per_angstrom": 0.064, "dopants": {"In": {"effective_coordination_number": 4.7, "oxygen_bond_angstrom": 2.138, "share_of_its_oxygens_on_Si": 0.56, "share_of_its_oxygens_on_Hf": 0.67}, "Li": {"effective_coordination_number": 3.04, "oxygen_bond_angstrom": 1.962, "share_of_its_oxygens_on_Si": 0.46, "share_of_its_oxygens_on_Hf": 0.54}}, "Si_O_Si_bridges": 39, "oxygens_on_one_Si": 17, "O_O_bonds": 0}, "structure_from_the_learned_potentials": {"cell_angstrom": [10.5, 10.5, 28.0], "elements": "O Si Si Si O O O Si O O O O O O O Si O O Si Si O O Si O O Si O O Si O Si O Si O Si O O O Si O O O O O Si Si O O O Si O O O O Si O O Si O O O O O Si O Si O Si Si Si O O O O O Hf O Hf O O Hf Hf Hf Hf Hf O O O Hf O O O O Hf O Hf O O O O O O O O O O O O O Hf O Hf Hf O Hf Hf O O O O Hf Hf O O O Hf O O Hf O Hf Hf Hf O O O Hf O O O O Hf O O Li In In Li O Li O In O O Li O O O O In", "tags": "1110101001101010110001001000111010000111111011110110101010000101001110101111211111112121212222212212122212221221222111112111222111222211221221211111111111111111", "positions_angstrom": [[10.264, 0.448, 11.3], [5.756, 8.528, 10.01], [0.825, 10.488, 12.619], [6.634, 8.382, 7.333], [4.352, 0.005, 13.032], [3.826, 2.789, 8.648], [6.058, 9.236, 11.44], [9.465, 2.589, 8.1], [0.504, 2.255, 7.636], [9.042, 4.053, 15.133], [1.312, 8.349, 9.777], [0.215, 10.23, 7.594], [4.179, 8.707, 9.741], [9.564, 5.928, 5.913], [4.005, 1.465, 10.895], [0.152, 10.073, 5.958], [6.205, 5.561, 17.886], [7.765, 5.032, 11.007], [8.408, 1.641, 5.664], [4.251, 2.934, 7.108], [5.741, 6.997, 7.334], [1.315, 3.62, 13.863], [5.97, 5.375, 7.255], [7.142, 5.053, 6.192], [8.419, 1.014, 15.506], [5.689, 0.572, 5.926], [8.088, 7.968, 6.789], [10.138, 7.206, 8.223], [9.177, 1.839, 11.173], [8.614, 9.24, 12.369], [6.344, 5.369, 10.256], [8.391, 1.663, 7.298], [3.031, 2.279, 9.931], [6.766, 9.087, 8.775], [2.854, 0.858, 5.971], [1.548, 0.157, 5.299], [4.211, 0.313, 5.256], [1.678, 1.369, 9.688], [10.288, 7.888, 9.67], [10.452, 4.875, 11.95], [9.172, 2.54, 12.558], [7.97, 0.82, 10.732], [1.657, 1.737, 15.524], [4.683, 4.481, 6.808], [8.83, 9.956, 11.004], [1.098, 5.05, 13.161], [6.195, 6.968, 10.19], [9.563, 2.625, 9.767], [3.076, 2.492, 6.046], [3.356, 5.065, 11.034], [9.659, 6.873, 10.747], [6.43, 4.784, 8.691], [9.248, 9.147, 9.712], [9.149, 4.119, 7.704], [5.342, 9.227, 12.918], [2.651, 0.53, 7.582], [10.352, 0.275, 13.878], [9.586, 7.378, 6.69], [9.504, 0.503, 5.265], [8.792, 3.213, 5.265], [6.974, 1.133, 5.075], [2.503, 3.687, 10.616], [6.045, 9.573, 6.42], [3.609, 1.304, 12.472], [5.433, 1.809, 6.962], [8.686, 4.574, 6.21], [1.99, 1.088, 12.508], [6.312, 6.656, 16.694], [9.035, 5.795, 11.79], [1.196, 0.878, 8.215], [6.436, 9.318, 14.073], [10.424, 8.464, 5.793], [8.483, 2.427, 19.322], [7.148, 5.867, 15.513], [1.564, 2.352, 19.25], [10.265, 3.684, 18.793], [10.28, 1.244, 21.11], [8.385, 9.826, 14.275], [3.714, 5.796, 18.417], [3.544, 0.442, 17.82], [9.319, 6.34, 15.174], [10.262, 8.367, 18.452], [3.328, 7.606, 17.97], [7.06, 4.128, 18.877], [6.78, 5.023, 22.498], [9.286, 8.344, 14.981], [5.031, 8.975, 22.863], [5.031, 2.847, 19.169], [5.031, 7.607, 21.392], [3.489, 5.06, 14.959], [3.275, 3.773, 20.913], [6.779, 6.491, 21.104], [10.283, 3.772, 20.916], [10.279, 5.022, 22.501], [3.278, 1.244, 21.107], [8.408, 1.222, 17.542], [5.027, 3.726, 22.863], [1.532, 8.972, 22.864], [8.494, 7.728, 19.359], [10.279, 6.492, 21.108], [1.253, 4.851, 18.426], [1.532, 3.725, 22.875], [1.529, 0.915, 22.925], [8.529, 0.918, 22.924], [2.415, 7.984, 16.213], [8.526, 6.17, 22.922], [6.787, 3.771, 20.915], [5.031, 0.916, 22.917], [2.53, 5.53, 12.413], [5.03, 2.357, 21.392], [6.787, 9.02, 20.909], [6.972, 8.984, 18.724], [1.529, 7.607, 21.39], [1.528, 6.168, 22.922], [8.53, 7.609, 21.39], [1.645, 1.158, 17.43], [8.786, 4.942, 18.584], [5.226, 2.655, 15.559], [3.228, 2.96, 17.144], [1.619, 7.809, 19.17], [10.28, 10.269, 22.496], [3.001, 4.064, 18.808], [6.426, 0.358, 17.921], [0.724, 9.924, 17.448], [3.281, 6.492, 21.108], [6.782, 10.272, 22.494], [10.282, 9.021, 20.908], [10.212, 2.234, 17.33], [5.039, 1.784, 17.448], [8.793, 9.982, 18.363], [1.529, 2.36, 21.399], [8.532, 2.361, 21.397], [3.279, 10.268, 22.494], [8.535, 3.726, 22.874], [4.261, 7.943, 12.968], [4.843, 7.21, 16.337], [3.278, 5.021, 22.499], [6.783, 1.243, 21.105], [10.121, 7.113, 16.951], [5.031, 6.169, 22.925], [8.533, 8.975, 22.866], [3.162, 3.203, 14.997], [3.279, 9.02, 20.908], [0.651, 6.149, 14.243], [3.833, 10.087, 19.476], [7.021, 3.731, 15.377], [3.476, 7.043, 14.756], [0.549, 3.924, 10.435], [3.044, 6.291, 10.07], [0.683, 8.601, 15.816], [3.938, 2.635, 13.247], [2.77, 8.094, 11.279], [8.598, 6.278, 13.22], [7.036, 2.851, 17.3], [2.898, 7.659, 8.741], [1.398, 9.011, 12.526], [4.983, 4.772, 11.017], [4.966, 8.361, 19.055], [7.152, 7.977, 17.056], [10.202, 2.345, 14.608]]}, "structure_after_r2SCAN": {"cell_angstrom": [10.5, 10.5, 28.0], "elements": "O Si Si Si O O O Si O O O O O O O Si O O Si Si O O Si O O Si O O Si O Si O Si O Si O O O Si O O O O O Si Si O O O Si O O O O Si O O Si O O O O O Si O Si O Si Si Si O O O O O Hf O Hf O O Hf Hf Hf Hf Hf O O O Hf O O O O Hf O Hf O O O O O O O O O O O O O Hf O Hf Hf O Hf Hf O O O O Hf Hf O O O Hf O O Hf O Hf Hf Hf O O O Hf O O O O Hf O O Li In In Li O Li O In O O Li O O O O In", "tags": "1110101001101010110001001000111010000111111011110110101010000101001110101111211111112121212222212212122212221221222111112111222111222211221221211111111111111111", "positions_angstrom": [[10.33, 0.394, 11.301], [5.812, 8.491, 10.024], [0.915, 10.421, 12.603], [6.634, 8.382, 7.333], [4.413, -0.11, 12.998], [3.826, 2.789, 8.648], [6.165, 9.196, 11.439], [9.465, 2.589, 8.1], [0.504, 2.255, 7.636], [9.269, 3.96, 15.15], [1.379, 8.266, 9.776], [0.215, 10.23, 7.594], [4.23, 8.642, 9.778], [9.564, 5.928, 5.913], [4.072, 1.355, 10.829], [0.152, 10.073, 5.958], [6.425, 5.475, 17.927], [7.852, 4.992, 10.997], [8.408, 1.641, 5.664], [4.251, 2.934, 7.108], [5.741, 6.997, 7.334], [1.488, 3.528, 13.827], [5.97, 5.375, 7.255], [7.142, 5.053, 6.192], [8.554, 0.952, 15.484], [5.689, 0.572, 5.926], [8.088, 7.968, 6.789], [10.138, 7.206, 8.223], [9.232, 1.79, 11.191], [8.725, 9.154, 12.392], [6.425, 5.343, 10.266], [8.391, 1.663, 7.298], [3.079, 2.226, 9.937], [6.766, 9.087, 8.775], [2.854, 0.858, 5.971], [1.548, 0.157, 5.299], [4.211, 0.313, 5.256], [1.689, 1.373, 9.683], [10.344, 7.84, 9.683], [10.579, 4.825, 11.952], [9.294, 2.514, 12.56], [8.025, 0.758, 10.792], [1.887, 1.614, 15.471], [4.683, 4.481, 6.808], [8.901, 9.901, 11.04], [1.226, 4.971, 13.168], [6.285, 6.941, 10.189], [9.564, 2.572, 9.761], [3.076, 2.492, 6.046], [3.456, 5.004, 11.046], [9.74, 6.804, 10.746], [6.43, 4.784, 8.691], [9.298, 9.096, 9.738], [9.149, 4.119, 7.704], [5.449, 9.147, 12.917], [2.651, 0.53, 7.582], [10.462, 0.211, 13.87], [9.586, 7.378, 6.69], [9.504, 0.503, 5.265], [8.792, 3.213, 5.265], [6.974, 1.133, 5.075], [2.597, 3.619, 10.675], [6.045, 9.573, 6.42], [3.709, 1.199, 12.42], [5.433, 1.809, 6.962], [8.686, 4.574, 6.21], [2.085, 1.012, 12.457], [6.507, 6.511, 16.687], [9.142, 5.724, 11.8], [1.196, 0.878, 8.215], [6.541, 9.273, 14.071], [10.424, 8.464, 5.793], [8.715, 2.281, 19.275], [7.33, 5.693, 15.522], [1.794, 2.201, 19.202], [10.506, 3.548, 18.746], [10.523, 1.104, 21.068], [8.506, 9.736, 14.3], [3.925, 5.654, 18.383], [3.771, 0.311, 17.78], [9.476, 6.238, 15.207], [10.495, 8.255, 18.444], [3.553, 7.47, 17.941], [7.286, 4.001, 18.843], [7.023, 4.883, 22.456], [9.408, 8.25, 14.968], [5.274, 8.835, 22.821], [5.262, 2.704, 19.118], [5.274, 7.467, 21.351], [3.691, 4.932, 14.899], [3.519, 3.632, 20.871], [7.023, 6.351, 21.062], [10.526, 3.632, 20.874], [10.522, 4.881, 22.459], [3.521, 1.103, 21.065], [8.616, 1.103, 17.534], [5.27, 3.586, 22.821], [1.776, 8.832, 22.822], [8.724, 7.6, 19.313], [10.522, 6.351, 21.066], [1.494, 4.69, 18.361], [1.775, 3.585, 22.833], [1.772, 0.774, 22.883], [8.773, 0.778, 22.882], [2.628, 7.89, 16.194], [8.769, 6.03, 22.88], [7.03, 3.63, 20.873], [5.274, 0.776, 22.875], [2.642, 5.504, 12.417], [5.273, 2.217, 21.35], [7.03, 8.88, 20.868], [7.2, 8.844, 18.68], [1.772, 7.466, 21.348], [1.772, 6.028, 22.88], [8.774, 7.468, 21.348], [1.882, 1.024, 17.387], [9.019, 4.786, 18.533], [5.435, 2.49, 15.479], [3.471, 2.832, 17.09], [1.853, 7.673, 19.136], [10.523, 10.128, 22.454], [3.246, 3.915, 18.769], [6.653, 0.232, 17.903], [0.956, 9.808, 17.421], [3.525, 6.352, 21.066], [7.025, 10.132, 22.452], [10.525, 8.881, 20.867], [10.432, 2.106, 17.261], [5.263, 1.642, 17.39], [9.018, 9.848, 18.297], [1.772, 2.219, 21.357], [8.775, 2.221, 21.355], [3.522, 10.128, 22.452], [8.778, 3.586, 22.832], [4.4, 7.842, 12.949], [5.036, 7.04, 16.304], [3.522, 4.88, 22.457], [7.026, 1.102, 21.063], [10.33, 7.027, 16.921], [5.275, 6.028, 22.883], [8.776, 8.835, 22.824], [3.376, 3.079, 14.959], [3.522, 8.88, 20.866], [0.798, 6.055, 14.266], [4.071, 9.964, 19.445], [7.248, 3.555, 15.305], [3.641, 6.917, 14.742], [0.645, 3.802, 10.497], [3.131, 6.204, 10.053], [0.888, 8.488, 15.812], [4.089, 2.528, 13.173], [2.844, 7.993, 11.303], [8.726, 6.18, 13.241], [7.232, 2.744, 17.255], [2.952, 7.583, 8.769], [1.464, 8.935, 12.503], [5.084, 4.734, 11.044], [5.197, 8.214, 19.008], [7.345, 7.852, 16.995], [10.41, 2.253, 14.653]]}, "run_times": ["melt and quench of 2 cells with the learned potential PET-MAD, 64 runs (160 atoms): 4,083 to 8,524 s each on 4 vCPUs (AMD EPYC).", "r²SCAN relaxation, 127 runs (160 atoms): 105 to 904 s each on 16 vCPUs (AMD EPYC, Intel Xeon).", "HSE06 single point, 4 runs (160 atoms): 442 to 1,433 s each on 16 vCPUs (AMD EPYC, Intel Xeon)."]}